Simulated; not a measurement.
{"formula": "Ag3AuZn", "space_group": "C2/m", "property": "Mössbauer parameters", "of": {"nucleus": "197Au"}, "method": {"name": "r²SCAN", "program": "dft", "known_error": "Those of linear gold(I) were 11 to 38% too small, and those of square-planar gold(III) up to 1.9 mm/s off, most of all where the measured one is near zero."}, "notes": ["Spin–orbit coupling is left out, which can move the gradients at and beside Au. In our tests it moved some heavy elements' by next to nothing, and Bi's in Bi₂Se₃ by over half.", "Where the asymmetry is near 1, the signs and Vzz's axis say little."], "values": {"sites": {"Au": {"isomer_shift_mm_per_s": null, "quadrupole_splitting_mm_per_s": -0.7, "Vzz_1e21_V_per_m2": -5.92, "asymmetry": 0.87, "Vzz_axis": "towards a neighbouring Ag"}}}, "structure": {"cell": {"a": 14.437, "b": 4.059, "c": 5.747, "beta": 97.84}, "sites": [["Ag", "4i", 0.0007, 0, 0.257], ["Ag", "4i", 0.2042, 0, 0.8436], ["Ag", "4i", 0.4009, 0, 0.9634], ["Au", "4i", 0.3855, 0, 0.4632], ["Zn", "4i", 0.1964, 0, 0.337]], "relaxed_in": "r²SCAN", "starting_structure": "a calculated one from the Alexandria database"}, "ground_state": {"method": "r²SCAN", "program": "dft", "energy_above_hull_meV_per_atom": 22, "magnetic_order": "none"}, "notes_on_the_results": {"notes": ["The parameters are for atoms at rest. Velocities are for the γ ray of 77.3 keV. The splitting has the sign of eQVzz, for the ground level's tabulated quadrupole moment Q of +547 mb (Stone, IAEA, INDC(NDS)-0833, 2021).", "At Au the isomer shift comes out as +1.94 mm/s.", "By Löwdin's projections in the DFT code, Au's d orbitals hold 9.79 electrons, and dxy + dx²−y² − (dxz + dyz)/2 − dz² is 0.00, with z along the axis of Vzz. These counts move charge from anions to cations, so they compare only between sites with like neighbours, and to about 0.03 electron. A positive imbalance makes Vzz more positive, but uneven p orbitals, which aren't counted, often outweigh it.", "The isomer shift is against a source in Pt, from the density at the nucleus by a straight line that is fitted to the measured shifts of 12 sites. It misses those by nearly a fifth of their range, so the shift isn't given as a value."]}, "run_times": {"this_property": ["r²SCAN single point with electric field gradients (10 atoms, 2,520 k-points): 72 s on 16 vCPUs (Intel Xeon).", "r²SCAN single point with electric field gradients on a coarser k-mesh as a check (10 atoms, 1,200 k-points): 18 s on 16 vCPUs (Intel Xeon).", "r²SCAN single point (10 atoms, 576 k-points): 27 s on 16 vCPUs (AMD EPYC).", "Together these used 31 vCPU-minutes."]}}